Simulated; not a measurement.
{"formula": "Zn3TeS2", "space_group": "Cc", "property": "second-order optical susceptibility", "method": {"name": "r²SCAN perturbation theory to third order, for the electrons at low frequency with the ions held", "program": "The DFT code, with our own scripts for the figures over directions", "known_error": "In our tests on 17 crystals with gaps over 1.5 eV in r²SCAN, a main entry was typically 15% from the one measured with infrared light and at worst 3 times it, in NaNO₂, and small entries were far rougher."}, "notes": ["The response has local fields but no excitons, and keeps r²SCAN's own gap, which is about 2.0 eV on its k-mesh, though a mesh can miss the band edges.", "d is half of χ⁽²⁾, in Voigt's notation with x along a, y along b and z normal to both. Symmetry, and Kleinman's at low frequency, gives the entries that aren't listed, and all change sign in the inverted crystal.", "A powder's d is Kurtz and Perry's root mean square over orientations, which ignores phase matching. The largest d is a size, without its sign.", "The values leave out spin–orbit coupling.", "The remaining notes are on the crystal's structure and ground state.", "The gap in r²SCAN is typically 20 to 30% too narrow, by our tests."], "structure": {"cell": {"a": 6.892, "b": 11.947, "c": 6.883, "beta": 109.35}, "sites": [["Zn", "4a", 0, 0.0813, 0], ["Zn", "4a", 0.0364, 0.2355, 0.5024], ["Zn", "4a", 0.0448, 0.3992, 0.0326], ["Te", "4a", 0.4021, 0.0859, 0.1348], ["S", "4a", 0.4005, 0.2568, 0.6369], ["S", "4a", 0.4021, 0.4171, 0.1359]], "relaxed_in": "r²SCAN", "starting_structure": "a calculated one from the Alexandria database"}, "values": {"powder_d_pm_per_V": 16.0, "largest_d_with_pump_and_harmonic_polarised_alike_pm_per_V": 22.3, "light_polarised_for_that_d": "at θ = 70° from z and φ = 120° from x", "d_pm_per_V": {"d33": -22.2, "d12": -15.6, "d11": 14.6, "d32": 11.3, "d31": 10.7, "d13": -0.14}, "refractive_indices_for_light_polarised": {"at θ = 55° from z and φ = 0° from x": 2.511, "along b": 2.516, "at θ = 35° from z and φ = 180° from x": 2.527}, "miller_ratio_pm_per_V": 0.105}, "ground_state": {"method": "r²SCAN", "program": "dft", "energy_above_hull_meV_per_atom": 42, "magnetic_order": "none"}, "notes_on_the_results": {"notes": ["Miller's ratio is the powder's d over the cube of the mean linear susceptibility. The run bounds its own numerical error at 0.02 pm/V in an entry of d."]}, "run_times": {"this_property": ["r²SCAN DFPT Raman tensors and χ⁽²⁾ with their ground state (12 atoms, 4×4×4 k-mesh, 6×6×6 k-mesh for the density and further k-points of its own for the field's response): 8.4 min on 16 vCPUs (AMD EPYC)."]}}